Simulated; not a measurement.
{"formula": "Mg2Rh12P7", "space_group": "P-6", "property": "electric field gradients and quadrupole couplings", "method": {"name": "r²SCAN", "program": "dft", "known_error": "In our tests on 74 crystals, 83 quadrupole couplings of various elements lay typically 10% from the measured ones, and within 25% four times in five, though small ones can be far off."}, "notes": ["The gradients are for atoms at rest. Vzz is the tensor's principal value of largest size. A coupling is the size of eQVzz/h, for the isotope's tabulated quadrupole moment Q (Stone, IAEA, INDC(NDS)-0833, 2021). A site's number counts its element's sites in the structure's order."], "caution": "Some of these results are doubtful; see the notes after them.", "values": {"sites": {"Mg1": {"Vzz_1e21_V_per_m2": 0.05, "asymmetry": 0.0, "Vzz_axis": "along c", "isotope": "25Mg", "quadrupole_coupling_size_MHz": 0.249, "highest_NQR_line_MHz": 0.075}, "Mg2": {"Vzz_1e21_V_per_m2": -0.1, "asymmetry": 0.0, "Vzz_axis": "along c", "isotope": "25Mg", "quadrupole_coupling_size_MHz": 0.467, "highest_NQR_line_MHz": 0.14}, "Rh1": {"Vzz_1e21_V_per_m2": 3.63, "asymmetry": 0.94}, "Rh2": {"Vzz_1e21_V_per_m2": 1.87, "asymmetry": 0.34}, "Rh3": {"Vzz_1e21_V_per_m2": -3.68, "asymmetry": 0.69}, "Rh4": {"Vzz_1e21_V_per_m2": -2.99, "asymmetry": 0.81}, "P1": {"Vzz_1e21_V_per_m2": 5.47, "asymmetry": 0.0}, "P2": {"Vzz_1e21_V_per_m2": -2.83, "asymmetry": 0.49}, "P3": {"Vzz_1e21_V_per_m2": -3.03, "asymmetry": 0.35}}}, "structure": {"cell": {"a": 9.61, "c": 3.665}, "sites": [["Mg", "1a", 0, 0, 0], ["Mg", "1d", "1/3", "2/3", 0.5], ["Rh", "3j", 0.1244, 0.4114, 0], ["Rh", "3j", 0.3983, 0.2146, 0], ["Rh", "3k", 0.0473, 0.79, 0.5], ["Rh", "3k", 0.5224, 0.0743, 0.5], ["P", "1e", "2/3", "1/3", 0], ["P", "3j", 0.0707, 0.6215, 0], ["P", "3k", 0.2628, 0.0424, 0.5]], "relaxed_in": "r²SCAN", "starting_structure": "a guess, made by putting other elements into another crystal's structure, and relaxing or resizing it with learned potentials"}, "ground_state": {"method": "r²SCAN", "program": "dft", "energy_above_hull_meV_per_atom": 32, "magnetic_order": "none"}, "notes_on_the_results": {"notes": ["At Rh1, Rh2, Rh3, Rh4, P1, P2 and P3, a coarser mesh of k-points may change the gradient by up to a quarter, or by 0.04 × 10²¹ V/m² where it is small.", "Where the asymmetry is near 1, Vzz's sign and axis say little."]}, "run_times": {"this_property": ["r²SCAN single point with electric field gradients, 2 runs (21 atoms): 22 s (833 k-points) and 26 s (350 k-points) on 16 vCPUs."]}}